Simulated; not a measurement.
{"formula": "Li6NpO6", "space_group": "R-3m", "property": "magnetic ground state among collinear orders", "method": {"name": "r²SCAN", "program": "dft", "known_error": "On compounds of Ce, Yb and the actinides in our tests, it told rightly whether a magnet has a net moment or is an antiferromagnet in 29 of 41, and gave moments to 30 of 43 that have no magnetic order."}, "notes": ["The moments are spins alone, and a site's is that within a sphere whose radius is about 0.4 of its atom's shortest bond.", "The values with spin–orbit coupling rest on a further run, with no atom moved and the spins started along c. All the others leave it out. A small change in an actinide's spin doesn't show that the coupling matters little.", "A partly filled 5f shell has several states in r²SCAN, and a calculation can end in one that is up to 0.1 eV per atom above the lowest, with another gap and another ranking of the magnetic orders.", "The moments on neptunium are the spins alone, without the orbital moment, which opposes the spin and is usually as large or larger. The real moments on neptunium, and their order, may be quite different, or they may vanish.", "r²SCAN puts the filled 5f levels of neptunium too high and the empty ones too low, so the real gap may be much wider than r²SCAN's, as it was by 1.5 to 2 eV in our tests of three dioxides.", "With spin–orbit coupling a gap in r²SCAN is usually too narrow, so it needn't be nearer the real one than the gap without."], "caution": "Some of these results are doubtful; see the notes after them.", "structure": {"cell": {"a": 8.316, "c": 7.352}, "sites": [["Li", "18f", 0.354, 0, 0], ["Np", "3a", 0, 0, 0], ["O", "18h", 0.1232, 0.8768, 0.1464]], "relaxed_in": "r²SCAN", "starting_structure": "a calculated one, made by putting other elements into a structure from the Materials Project or the Crystallography Open Database and relaxing it with the learned potential PET-OMat"}, "values": {"magnetic_order": "antiferromagnetic", "kind_of_order_is_decided_in_this_method": false, "net_moment_μB_per_formula_unit": 0.0, "site_moments_μB": {"Np": [1.03, -1.03], "O": [0.04, -0.04]}, "with_spin_orbit": {"sizes_of_spin_moments_μB": {"Np": 0.95}}, "without_it_on_the_same_k_points": {"sizes_of_spin_moments_μB": {"Np": 1.03}}, "list_of_orders": [{"order": "the ground state's order (spins opposed in all of the Np–Np pairs at 5.39 Å)", "energy_meV_per_magnetic_atom": -0.5}, {"order": "spins opposed in half of the Np–Np pairs at 5.39 Å", "energy_meV_per_magnetic_atom": -0.4}, {"order": "spins opposed in 2/3 of the Np–Np pairs at 5.39 Å", "energy_meV_per_magnetic_atom": -0.4}, {"order": "spins opposed in 1/3 of the Np–Np pairs at 5.39 Å", "energy_meV_per_magnetic_atom": -0.3}, {"order": "parallel spins", "energy_meV_per_magnetic_atom": 0}]}, "ground_state": {"method": "r²SCAN", "program": "dft", "energy_above_hull_meV_per_atom": 0}, "notes_on_the_results": {"notes": ["By their coarse meshes of k-points, the list's energies can be several meV off.", "The lowest orders that were compared lie within 1 meV per magnetic atom of each other, so in this method the crystal would order only below about 10 K, if at all, unless other pairs of spins couple more strongly.", "The magnetic order is undecided, since the lowest states are too close to rank with confidence. One of them has a net moment of 1.0 μB per formula unit, and the values are for another. Spins are opposed in all of the Np–Np pairs at 5.39 Å and in none at 6.86 Å. The spins form alternating (001) layers, 2.5 Å apart.", "This is the lowest state found from six collinear starts. The list's distances and energies, per Np, are from rougher runs with fewer k-points, on the structure relaxed from parallel spins. With the full k-points, and relaxed only where that promised a gain, this state lies 0.3 meV per Np below parallel spins. Relaxing this order promised next to no gain, so its structure is the one to which the parallel start relaxed. The gap depends on the order: in r²SCAN and on the same k-points, another state, with a net moment of 1.0 μB per formula unit, has a gap that is 0.06 eV narrower. The list leaves out the state without moments, which lies at +651."]}}